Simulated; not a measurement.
{"formula": "Na3TaS4", "space_group": "Fdd2", "property": "refractive index and optical absorption", "method": {"name": "r²SCAN by independent particles, moved to HSE06's gap, without excitons, local fields, phonons or spin–orbit coupling", "program": "dft", "known_error": "In our tests on 54 crystals with direct gaps over 1.2 eV, it missed the refractive index measured below the gap by 3% on average, while Abbe numbers were about a quarter too high, and absorption near the edge was often only half the measured."}, "notes": ["The onsets share the error of HSE06's gap. In our tests on 150 semiconductors to which it gave 1 to 4 eV, HSE06 missed the measured gap by 0.3 eV on average, and was up to about 1 eV too narrow in ionic ones.", "The remaining notes are on the crystal's structure and ground state.", "The gap in r²SCAN is typically 20 to 30% too narrow, by our tests."], "structure": {"cell": {"a": 27.12, "b": 28.482, "c": 7.916}, "sites": [["Na", "8a", 0, 0, 0], ["Na", "8a", 0, 0, 0.4833], ["Na", "16b", 0.0028, 0.2469, 0.0132], ["Na", "16b", 0.026, 0.377, 0.7275], ["Na", "16b", 0.0937, 0.144, 0.3671], ["Na", "16b", 0.1105, 0.3434, 0.157], ["Na", "16b", 0.1208, 0.4725, 0.2209], ["Ta", "16b", 0.0104, 0.1147, 0.7969], ["Ta", "16b", 0.1232, 0.0069, 0.2922], ["S", "16b", -0.0002, 0.3447, 0.0534], ["S", "16b", 0.0501, 0.1586, 0.9943], ["S", "16b", 0.0545, 0.0488, 0.7444], ["S", "16b", 0.0566, 0.0535, 0.2485], ["S", "16b", 0.0645, 0.4062, 0.4063], ["S", "16b", 0.0754, 0.2868, 0.7427], ["S", "16b", 0.0836, 0.2494, 0.2959], ["S", "16b", 0.0961, 0.436, 0.8879]], "relaxed_in": "r²SCAN", "starting_structure": "a calculated one from the Materials Project"}, "values": {"refractive_index_at_long_wavelengths": 2.11, "electronic_permittivity": 4.47, "refractive_index_at_589_nm": 2.23, "refractive_index_at_589_nm_by_polarisation": {"along a": 2.23, "along b": 2.21, "along c": 2.24}, "birefringence_at_long_wavelengths": 0.021, "birefringence_at_589_nm": 0.026, "abbe_number": 13, "onset_of_direct_absorption_at_1_per_μm_eV": 3.72, "onset_above_band_gap_eV": 0.1, "onset_of_direct_absorption_at_10_per_μm_eV": 3.89, "direct_absorption_at_589_nm_per_μm": 0, "efficiency_of_an_ideal_solar_cell_0.5_μm_thick_by_direct_absorption_percent": 0.5}, "ground_state": {"method": "r²SCAN", "program": "dft", "energy_above_hull_meV_per_atom": 0, "magnetic_order": "none"}, "notes_on_the_results": {"notes": ["Every transition is moved up by 0.62 eV, which makes the least direct gap 3.62 eV, as in HSE06. That is also its band gap.", "The transition across r²SCAN's least direct gap, at Γ, is weak: its Kane energy 2|p|²/m is 0.11 eV, as a mean over polarisations (0.00 along a, 0.34 along b and 0.00 along c). The first transition at that point whose mean Kane energy is 1 eV or more lies 0.31 eV higher.", "The polarisations' onsets lie close together: their spread, from where one reaches 1 per μm to where all do, is 0.06 eV.", "Up to 11 eV, the mean ε₂, smoothed by 0.1 eV, has peaks of 6.2 at 4.3 eV, 6.1 at 5.2 eV, 4.7 at 7.7 eV and 4.1 at 9.5 eV."]}, "run_times": {"this_property": ["HSE06 single point with band energies (64 atoms, 3 k-points, bands at 5 k-points): 2.7 min on 32 vCPUs (Intel Xeon).", "r²SCAN single point with independent-particle optics (64 atoms, 12 k-points, 6-point k-mesh for the optics, 575 bands, k·p interpolation between the k-points): 4.0 min on 16 vCPUs (Intel Xeon).", "r²SCAN single point with independent-particle optics (64 atoms, 12 k-points, 1 k-point for the optics, 164 empty bands): 2.2 min on 16 vCPUs (Intel Xeon).", "Together these used 3.1 vCPU-hours."]}}